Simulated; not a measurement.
{"formula": "ScFe2Ga", "space_group": "Pmma", "property": "relaxed structure and formation energy", "method": {"name": "r²SCAN", "program": "dft", "known_error": "On magnetic metals in our tests, it missed measured formation enthalpies by 0.08 eV per atom and volumes by 2% on average. Its competing phases and elements may have used any of our builds. Put on one zero, their energies agreed within 0.13 meV per atom in nine of ten, but about one magnetic run in fifty ended in another state."}, "notes": ["A learned potential took the relaxation's first steps, and DFT finished it. No distortion of lower symmetry was looked for, except any that an order of spins or orbitals brings, so the crystal may be unstable against one.", "The hull is built from a list of measured and predicted phases of these elements, in the same method. Most of those were relaxed by a learned potential and then loosely by DFT, which in a few left the potential's cell as it was.", "In our tests the cohesive energies of 22 transition metals missed by 0.4 eV per atom on average, and a compound carries its elements' errors in proportion.", "The states at the Fermi level are averaged over about 0.1 eV.", "A label such as Fe1 counts that element's sites, in the structure's order.", "The formation energy is relative to hcp Sc (ferromagnetic in r²SCAN, unlike the real metal; the moments lower that metal by about 40 meV per Sc atom), ferromagnetic bcc Fe and α-Ga.", "Our list of phases has no other structure of this formula, so none was compared.", "r²SCAN puts the magnetic metals Cr, Fe and Co too low in energy beside many of their compounds, so one that has been made can seem unstable, most of all where that element is among its competing phases. In our tests, the formation energies of CoSb, Co₂P, Zr₂Co, HfCo₂, FeGe, FeSi and Cr₃Si lay about 0.1 to 0.2 eV per atom above measured ones, but those of Pt's alloys with Cr or Fe (CrPt₃, FePt, FePt₃ and Fe₃Pt) lay about as far below.", "r²SCAN can give a metal moments that are too large, or that the real one lacks, and can choose the wrong order."], "caution": "Some of these results are doubtful; see the notes after them.", "structure": {"cell": {"a": 4.832, "b": 3.948, "c": 6.479}, "sites": [["Sc", "2e", 0.25, 0, 0.3127], ["Fe", "2b", 0, 0.5, 0], ["Fe", "2e", 0.25, 0, 0.8921], ["Ga", "2f", 0.25, 0.5, 0.6495]], "relaxed_in": "r²SCAN", "before_relaxation": {"source": "a calculated one from the Alexandria database", "space_group": "Pmma", "cell": {"a": 4.782, "b": 3.934, "c": 6.454}, "sites": [["Sc", "2e", 0.25, 0, 0.3089], ["Fe", "2b", 0, 0.5, 0], ["Fe", "2e", 0.25, 0, 0.8945], ["Ga", "2f", 0.25, 0.5, 0.6478]]}}, "values": {"formation_energy_eV_per_atom": -0.272, "energy_above_hull_meV_per_atom": 70, "cohesive_energy_eV_per_atom": 4.32, "band_gap_eV": 0.0, "states_at_fermi_level_per_eV_per_atom": 0.57, "unenhanced_sommerfeld_coefficient_mJ_per_K2_per_mol_of_atoms": 1.34, "density_g_per_cm3": 6.08, "volume_Å3_per_atom": 15.45, "magnetic_order": "ferromagnetic", "kind_of_order_is_decided_in_this_method": false, "net_moment_μB_per_formula_unit": 4.23, "dimensions_of_bonding": 3, "is_polar": false, "nearest_neighbours_Å": {"Fe–Fe": 2.42, "Fe–Ga": 2.52, "Sc–Fe": 2.73}, "neighbours": {"Sc": "7 Fe (1 at 2.73, 2 at 2.76 and 4 at 3.08 Å), 6 Ga (2 at 2.94 and 4 at 3.13 Å) and 2 Sc at 3.42 Å", "Fe1": "6 Fe at 2.42 Å, 2 Ga at 2.57 Å and 4 Sc at 3.08 Å [distorted icosahedron]", "Fe2": "6 Fe (4 at 2.42 and 2 at 2.79 Å), 2 Ga at 2.52 Å and 3 Sc (1 at 2.73 and 2 at 2.76 Å)", "Ga": "4 Fe (2 at 2.52 and 2 at 2.57 Å), 6 Sc (2 at 2.94 and 4 at 3.13 Å) and 2 Ga at 3.10 Å"}, "lowest_mixture_of_other_formulas": [{"formula": "ScGa", "space_group": "Cmcm", "share_of_atoms": 0.5, "formation_energy_eV_per_atom": -0.683, "structure_is_from": "the Materials Project"}, {"formula": "Fe", "share_of_atoms": 0.5}], "energy_above_that_mixture_meV_per_atom": 70}, "notes_on_the_results": {"notes": ["The relaxed crystal is itself among the listed phases, one from Alexandria.", "The magnetic order is undecided, since the lowest states are too close to rank with confidence."]}, "run_times": {"relaxation_and_ground_state": ["r²SCAN single point, 9 runs (8 atoms): from 7 s (72 k-points, spin-polarised) to 26 s (280 k-points, spin-polarised, light settings) on 4 vCPUs (AMD EPYC), summing to 2.7 min.", "r²SCAN single point, 17 runs (spin-polarised): from 8 s (16 atoms, 140 k-points, light settings) to 43 s (16 atoms, 144 k-points, light settings) on 16 vCPUs, summing to 4.3 min.", "r²SCAN relaxation, 3 runs (spin-polarised): from 11 s (8 atoms, 320 k-points, 6 steps) to 24 s (16 atoms, 168 k-points, 7 steps) on 16 vCPUs (AMD EPYC), summing to 53 s.", "r²SCAN single point (8 atoms, 280 k-points, spin-polarised, light settings): 3.9 min on 4 vCPUs (AMD EPYC).", "r²SCAN single point with band energies (8 atoms, 756 k-points, bands at 307 k-points, spin-polarised): 24 s on 16 vCPUs (AMD EPYC).", "Together these used 1.9 vCPU-hours."]}}